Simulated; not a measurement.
{"series": "On fluorinated α-Al₂O₃(0001), with 15.3 F per nm², a reagent hands one Cl to one Al atom, and leaves with one of the surface's halogen atoms", "what_changes": "the reagent", "about": "These values are gathered from the members' own records, and the series may have further members that aren't given here. A pair of members is compared in the methods that have both. The methods disagree on it if two put it in opposite orders, each by more than any stated margin, and it's otherwise too close to tell if one is within that margin. Signs are counted likewise. A percentage is null where the mean size is within the margin. Agreement between methods doesn't show that they're right.", "quantities": [{"quantity": "the adsorption energy, in eV", "methods_and_checks": ["A model of a step in thermal atomic layer etching. Materials and reagents are varied systematically, so this pair needn't be a known or workable etch. A star marks what is bound to the surface. Each gas is the one written molecule, though some would condense or form dimers, as those of Al and Ga do strongly. Plane-wave PAW DFT on slabs in the DFT code, with no zero-point terms. A learned potential proposed the structures, r²SCAN+rVV10 converged them, and any other method is a single point on those. This sort missed our check against the temperatures at which chlorosilanes begin to exchange Cl for F on fluoride powders, which tests only an order. Over 14 cases, the path's highest point over the free reagent in r²SCAN+rVV10 put 16 of 22 like pairs (73%) in the measured order, where the mark was 75% and chance gives 50%. No other reagent or sort of surface was tested. Si(CH₃)₄, which doesn't react, lay above SiCl₄ on 5 of the 5 fluorides that have both values, where the mark was 5 of 6. No single step's measured barrier was found. RPBE has no dispersion term, so can put a state that dispersion binds, as it does a large adsorbed molecule, far too high. The methods' agreement is therefore also counted without it. A search with twice the effort and another seed led DFT to a highest saddle or a product over 0.1 eV lower in 8 of 28 repeated cases (by up to 1.19 eV), and to another sort of outcome in 3. On bare oxides alone, it found a lower one in 4 of 7. "], "members": [{"member": "AlCl(CH₃)₂", "note": "F* + AlCl(CH₃)₂ → Cl* + AlF(CH₃)₂. Its own record lists a doubt.", "r²SCAN+rVV10": -0.4, "HSE06-D3(BJ)": -0.51, "rev-vdW-DF2": -0.34, "RPBE": 0.23, "ωB97M-V": -0.43}, {"member": "AlCl₂(CH₃)", "note": "F* + AlCl₂(CH₃) → Cl* + AlFCl(CH₃). Its own record lists a doubt.", "r²SCAN+rVV10": -0.4, "HSE06-D3(BJ)": -0.51, "rev-vdW-DF2": -0.33, "RPBE": 0.24, "ωB97M-V": -0.42}, {"member": "AlCl₃", "note": "F* + AlCl₃ → Cl* + AlFCl₂. Its own record lists a doubt.", "r²SCAN+rVV10": -0.41, "HSE06-D3(BJ)": -0.52, "rev-vdW-DF2": -0.31, "RPBE": 0.36, "ωB97M-V": -0.44}, {"member": "BCl₃", "note": "F* + BCl₃ → Cl* + BFCl₂. Its own record lists a doubt.", "r²SCAN+rVV10": -0.3, "HSE06-D3(BJ)": -0.38, "rev-vdW-DF2": -0.26, "RPBE": 0.18, "ωB97M-V": -0.32}, {"member": "CCl₄", "note": "F* + CCl₄ → Cl* + CFCl₃. The gap all but closes on the way. Its own record lists a doubt.", "r²SCAN+rVV10": -0.3, "HSE06-D3(BJ)": -0.38, "rev-vdW-DF2": -0.25, "RPBE": 0.18}, {"member": "CH₃COCl", "note": "F* + CH₃COCl → Cl* + CH₃COF. Its own record lists a doubt.", "r²SCAN+rVV10": -0.29, "HSE06-D3(BJ)": -0.33, "rev-vdW-DF2": -0.25, "RPBE": 0.14, "ωB97M-V": -0.3}, {"member": "GaCl₃", "note": "F* + GaCl₃ → Cl* + GaFCl₂. Its own record lists a doubt.", "r²SCAN+rVV10": -0.39, "HSE06-D3(BJ)": -0.51, "rev-vdW-DF2": -0.32, "RPBE": 0.21, "ωB97M-V": -0.41}, {"member": "GeCl₄", "note": "F* + GeCl₄ → Cl* + GeFCl₃. Its own record lists a doubt.", "r²SCAN+rVV10": -0.3, "HSE06-D3(BJ)": -0.43, "rev-vdW-DF2": -0.26, "RPBE": 0.16, "ωB97M-V": -0.33}, {"member": "HCl", "note": "F* + HCl → Cl* + HF. Its own record lists a doubt.", "r²SCAN+rVV10": -0.14, "HSE06-D3(BJ)": -0.17, "rev-vdW-DF2": -0.12, "RPBE": 0.05, "ωB97M-V": -0.14}, {"member": "NbCl₅", "note": "F* + NbCl₅ → Cl* + NbFCl₄. Its own record lists a doubt.", "r²SCAN+rVV10": -0.37, "HSE06-D3(BJ)": -0.55, "rev-vdW-DF2": -0.3, "RPBE": 0.35, "ωB97M-V": -0.42}, {"member": "SiCl(CH₃)₃", "note": "F* + SiCl(CH₃)₃ → Cl* + SiF(CH₃)₃. Its own record lists a doubt.", "r²SCAN+rVV10": -0.32, "HSE06-D3(BJ)": -0.43, "rev-vdW-DF2": -0.29, "RPBE": 0.17, "ωB97M-V": -0.35}, {"member": "SiCl₂(CH₃)₂", "note": "F* + SiCl₂(CH₃)₂ → Cl* + SiFCl(CH₃)₂. Its own record lists a doubt.", "r²SCAN+rVV10": -0.32, "HSE06-D3(BJ)": -0.43, "rev-vdW-DF2": -0.28, "RPBE": 0.18, "ωB97M-V": -0.35}, {"member": "SiCl₃(CH₃)", "note": "F* + SiCl₃(CH₃) → Cl* + SiFCl₂(CH₃). Its own record lists a doubt.", "r²SCAN+rVV10": -0.33, "HSE06-D3(BJ)": -0.45, "rev-vdW-DF2": -0.29, "RPBE": 0.18, "ωB97M-V": -0.36}, {"member": "SiCl₄", "note": "F* + SiCl₄ → Cl* + SiFCl₃. Its own record lists a doubt.", "r²SCAN+rVV10": -0.32, "HSE06-D3(BJ)": -0.44, "rev-vdW-DF2": -0.27, "RPBE": 0.19, "ωB97M-V": -0.35}, {"member": "SiFCl₃", "note": "F* + SiFCl₃ → Cl* + SiF₂Cl₂. Its own record lists a doubt.", "r²SCAN+rVV10": -0.3, "HSE06-D3(BJ)": -0.39, "rev-vdW-DF2": -0.25, "RPBE": 0.18, "ωB97M-V": -0.32}, {"member": "SiHCl(CH₃)₂", "note": "F* + SiHCl(CH₃)₂ → Cl* + SiHF(CH₃)₂. Its own record lists a doubt.", "r²SCAN+rVV10": -0.28, "HSE06-D3(BJ)": -0.38, "rev-vdW-DF2": -0.25, "RPBE": 0.15, "ωB97M-V": -0.31}, {"member": "SiH₂Cl₂", "note": "F* + SiH₂Cl₂ → Cl* + SiH₂FCl. Its own record lists a doubt.", "r²SCAN+rVV10": -0.27, "HSE06-D3(BJ)": -0.38, "rev-vdW-DF2": -0.24, "RPBE": 0.15, "ωB97M-V": -0.29}, {"member": "SnCl₄", "note": "F* + SnCl₄ → Cl* + SnFCl₃. Its own record lists a doubt.", "r²SCAN+rVV10": -0.36, "HSE06-D3(BJ)": -0.51, "rev-vdW-DF2": -0.31, "RPBE": 0.2, "ωB97M-V": -0.39}, {"member": "TaCl₅", "note": "F* + TaCl₅ → Cl* + TaFCl₄. Its own record lists a doubt.", "r²SCAN+rVV10": -0.36, "HSE06-D3(BJ)": -0.55, "rev-vdW-DF2": -0.28, "RPBE": 0.37, "ωB97M-V": -0.41}, {"member": "TiCl₄", "note": "F* + TiCl₄ → Cl* + TiFCl₃. Its own record lists a doubt.", "r²SCAN+rVV10": -0.34, "HSE06-D3(BJ)": -0.5, "rev-vdW-DF2": -0.28, "RPBE": 0.19, "ωB97M-V": -0.37}], "agreement": {"margin": 0.03, "all methods but RPBE": {"on_each_member's_sign": {"agree": 20, "disagree": 0}, "on_each_pair's_order": {"agree": 81, "disagree": 4, "too_close_to_tell": 105}}, "all methods": {"on_each_member's_sign": {"agree": 0, "disagree": 20}, "on_each_pair's_order": {"agree": 0, "disagree": 109, "too_close_to_tell": 81}}, "HSE06-D3(BJ) against r²SCAN+rVV10": {"on_each_member's_sign": {"agree": 20, "disagree": 0}, "on_each_pair's_order": {"agree": 110, "disagree": 2, "too_close_to_tell": 78}, "mean_difference": -0.113, "mean_absolute_difference_as_percent_of_the_mean_size": 34.6, "mean_absolute_difference_in_changes_between_members_as_percent_of_their_mean_size": 66.7}, "rev-vdW-DF2 against r²SCAN+rVV10": {"on_each_member's_sign": {"agree": 20, "disagree": 0}, "on_each_pair's_order": {"agree": 86, "disagree": 0, "too_close_to_tell": 104}, "mean_difference": 0.051, "mean_absolute_difference_as_percent_of_the_mean_size": 15.7, "mean_absolute_difference_in_changes_between_members_as_percent_of_their_mean_size": 34.0}, "ωB97M-V against r²SCAN+rVV10": {"on_each_member's_sign": {"agree": 19, "disagree": 0}, "on_each_pair's_order": {"agree": 107, "disagree": 0, "too_close_to_tell": 64}, "mean_difference": -0.0268, "mean_absolute_difference_as_percent_of_the_mean_size": 8.2, "mean_absolute_difference_in_changes_between_members_as_percent_of_their_mean_size": 17.8}, "RPBE against r²SCAN+rVV10": {"on_each_member's_sign": {"agree": 0, "disagree": 20}, "on_each_pair's_order": {"agree": 2, "disagree": 93, "too_close_to_tell": 95}, "mean_difference": 0.528, "mean_absolute_difference_as_percent_of_the_mean_size": 162.5, "mean_absolute_difference_in_changes_between_members_as_percent_of_their_mean_size": 219.4}}}, {"quantity": "the reaction energy, in eV", "methods_and_checks": ["A model of a step in thermal atomic layer etching. Materials and reagents are varied systematically, so this pair needn't be a known or workable etch. A star marks what is bound to the surface. Each gas is the one written molecule, though some would condense or form dimers, as those of Al and Ga do strongly. Plane-wave PAW DFT on slabs in the DFT code, with no zero-point terms. A learned potential proposed the structures, r²SCAN+rVV10 converged them, and any other method is a single point on those. This sort missed our check against the temperatures at which chlorosilanes begin to exchange Cl for F on fluoride powders, which tests only an order. Over 14 cases, the path's highest point over the free reagent in r²SCAN+rVV10 put 16 of 22 like pairs (73%) in the measured order, where the mark was 75% and chance gives 50%. No other reagent or sort of surface was tested. Si(CH₃)₄, which doesn't react, lay above SiCl₄ on 5 of the 5 fluorides that have both values, where the mark was 5 of 6. No single step's measured barrier was found. RPBE has no dispersion term, so can put a state that dispersion binds, as it does a large adsorbed molecule, far too high. The methods' agreement is therefore also counted without it. A search with twice the effort and another seed led DFT to a highest saddle or a product over 0.1 eV lower in 8 of 28 repeated cases (by up to 1.19 eV), and to another sort of outcome in 3. On bare oxides alone, it found a lower one in 4 of 7. "], "members": [{"member": "AlCl(CH₃)₂", "note": "F* + AlCl(CH₃)₂ → Cl* + AlF(CH₃)₂. The surface after is in the lowest form that was found with the ligand on that atom, and not the path's own. Its own record lists a doubt.", "r²SCAN+rVV10": 0.93, "rev-vdW-DF2": 0.86, "RPBE": 1.09, "HSE06-D3(BJ)": 0.81, "ωB97M-V": 0.85}, {"member": "AlCl₂(CH₃)", "note": "F* + AlCl₂(CH₃) → Cl* + AlFCl(CH₃). The surface after is in the lowest form that was found with the ligand on that atom, and not the path's own. Its own record lists a doubt.", "r²SCAN+rVV10": 0.91, "rev-vdW-DF2": 0.84, "RPBE": 1.07, "HSE06-D3(BJ)": 0.78, "ωB97M-V": 0.83}, {"member": "AlCl₃", "note": "F* + AlCl₃ → Cl* + AlFCl₂. The surface after is in the lowest form that was found with the ligand on that atom, and not the path's own. Its own record lists a doubt.", "r²SCAN+rVV10": 0.92, "rev-vdW-DF2": 0.86, "RPBE": 1.08, "HSE06-D3(BJ)": 0.79, "ωB97M-V": 0.84}, {"member": "BCl₃", "note": "F* + BCl₃ → Cl* + BFCl₂. The surface after is in the lowest form that was found with the ligand on that atom, and not the path's own. Its own record lists a doubt.", "r²SCAN+rVV10": 0.54, "rev-vdW-DF2": 0.55, "RPBE": 0.76, "HSE06-D3(BJ)": 0.41, "ωB97M-V": 0.45}, {"member": "CCl₄", "note": "F* + CCl₄ → Cl* + CFCl₃. The gap all but closes on the way. The surface after is in the lowest form that was found with the ligand on that atom, and not the path's own. Its own record lists a doubt.", "r²SCAN+rVV10": 0.89, "rev-vdW-DF2": 0.94, "RPBE": 1.08, "HSE06-D3(BJ)": 0.77, "ωB97M-V": 0.85}, {"member": "CH₃COCl", "note": "F* + CH₃COCl → Cl* + CH₃COF. The surface after is in the lowest form that was found with the ligand on that atom, and not the path's own. Its own record lists a doubt.", "r²SCAN+rVV10": 0.98, "rev-vdW-DF2": 0.99, "RPBE": 1.18, "HSE06-D3(BJ)": 0.79, "ωB97M-V": 0.84}, {"member": "GaCl₃", "note": "F* + GaCl₃ → Cl* + GaFCl₂. The surface after is in the lowest form that was found with the ligand on that atom, and not the path's own. Its own record lists a doubt.", "r²SCAN+rVV10": 1.5, "rev-vdW-DF2": 1.44, "RPBE": 1.62, "HSE06-D3(BJ)": 1.38, "ωB97M-V": 1.43}, {"member": "GeCl₄", "note": "F* + GeCl₄ → Cl* + GeFCl₃. The surface after is in the lowest form that was found with the ligand on that atom, and not the path's own. Its own record lists a doubt.", "r²SCAN+rVV10": 1.22, "rev-vdW-DF2": 1.22, "RPBE": 1.39, "HSE06-D3(BJ)": 1.13, "ωB97M-V": 1.17}, {"member": "HCl", "note": "F* + HCl → Cl* + HF. Its own record lists a doubt.", "r²SCAN+rVV10": 1.15, "HSE06-D3(BJ)": 0.95, "rev-vdW-DF2": 1.1, "RPBE": 1.3, "ωB97M-V": 1.07}, {"member": "NbCl₅", "note": "F* + NbCl₅ → Cl* + NbFCl₄. The surface after is in the lowest form that was found with the ligand on that atom, and not the path's own. Its own record lists a doubt.", "r²SCAN+rVV10": 0.9, "rev-vdW-DF2": 0.88, "RPBE": 1.03, "HSE06-D3(BJ)": 0.81, "ωB97M-V": 0.79}, {"member": "SiCl(CH₃)₃", "note": "F* + SiCl(CH₃)₃ → Cl* + SiF(CH₃)₃. The surface after is in the lowest form that was found with the ligand on that atom, and not the path's own. Its own record lists a doubt.", "r²SCAN+rVV10": 0.75, "rev-vdW-DF2": 0.74, "RPBE": 0.95, "HSE06-D3(BJ)": 0.65, "ωB97M-V": 0.69}, {"member": "SiCl₂(CH₃)₂", "note": "F* + SiCl₂(CH₃)₂ → Cl* + SiFCl(CH₃)₂. The surface after is in the lowest form that was found with the ligand on that atom, and not the path's own. Its own record lists a doubt.", "r²SCAN+rVV10": 0.68, "rev-vdW-DF2": 0.68, "RPBE": 0.89, "HSE06-D3(BJ)": 0.58, "ωB97M-V": 0.61}, {"member": "SiCl₃(CH₃)", "note": "F* + SiCl₃(CH₃) → Cl* + SiFCl₂(CH₃). The surface after is in the lowest form that was found with the ligand on that atom, and not the path's own. Its own record lists a doubt.", "r²SCAN+rVV10": 0.63, "rev-vdW-DF2": 0.64, "RPBE": 0.85, "HSE06-D3(BJ)": 0.53, "ωB97M-V": 0.57}, {"member": "SiCl₄", "note": "F* + SiCl₄ → Cl* + SiFCl₃. The surface after is in the lowest form that was found with the ligand on that atom, and not the path's own. Its own record lists a doubt.", "r²SCAN+rVV10": 0.61, "rev-vdW-DF2": 0.62, "RPBE": 0.83, "HSE06-D3(BJ)": 0.52, "ωB97M-V": 0.55}, {"member": "SiFCl₃", "note": "F* + SiFCl₃ → Cl* + SiF₂Cl₂. The surface after is in the lowest form that was found with the ligand on that atom, and not the path's own. Its own record lists a doubt.", "r²SCAN+rVV10": 0.6, "rev-vdW-DF2": 0.61, "RPBE": 0.83, "HSE06-D3(BJ)": 0.49, "ωB97M-V": 0.53}, {"member": "SiHCl(CH₃)₂", "note": "F* + SiHCl(CH₃)₂ → Cl* + SiHF(CH₃)₂. The surface after is in the lowest form that was found with the ligand on that atom, and not the path's own. Its own record lists a doubt.", "r²SCAN+rVV10": 0.76, "rev-vdW-DF2": 0.74, "RPBE": 0.96, "HSE06-D3(BJ)": 0.65, "ωB97M-V": 0.69}, {"member": "SiH₂Cl₂", "note": "F* + SiH₂Cl₂ → Cl* + SiH₂FCl. The surface after is in the lowest form that was found with the ligand on that atom, and not the path's own. Its own record lists a doubt.", "r²SCAN+rVV10": 0.7, "rev-vdW-DF2": 0.68, "RPBE": 0.92, "HSE06-D3(BJ)": 0.59, "ωB97M-V": 0.62}, {"member": "SnCl₄", "note": "F* + SnCl₄ → Cl* + SnFCl₃. The surface after is in the lowest form that was found with the ligand on that atom, and not the path's own. Its own record lists a doubt.", "r²SCAN+rVV10": 1.47, "rev-vdW-DF2": 1.43, "RPBE": 1.6, "HSE06-D3(BJ)": 1.38, "ωB97M-V": 1.42}, {"member": "TaCl₅", "note": "F* + TaCl₅ → Cl* + TaFCl₄. The surface after is in the lowest form that was found with the ligand on that atom, and not the path's own. Its own record lists a doubt.", "r²SCAN+rVV10": 0.84, "rev-vdW-DF2": 0.83, "RPBE": 0.98, "HSE06-D3(BJ)": 0.76, "ωB97M-V": 0.75}, {"member": "TiCl₄", "note": "F* + TiCl₄ → Cl* + TiFCl₃. The surface after is in the lowest form that was found with the ligand on that atom, and not the path's own. Its own record lists a doubt.", "r²SCAN+rVV10": 0.93, "rev-vdW-DF2": 0.9, "RPBE": 1.05, "HSE06-D3(BJ)": 0.81, "ωB97M-V": 0.83}], "agreement": {"margin": 0.03, "all methods but RPBE": {"on_each_member's_sign": {"agree": 20, "disagree": 0}, "on_each_pair's_order": {"agree": 158, "disagree": 4, "too_close_to_tell": 28}}, "all methods": {"on_each_member's_sign": {"agree": 20, "disagree": 0}, "on_each_pair's_order": {"agree": 155, "disagree": 5, "too_close_to_tell": 30}}, "rev-vdW-DF2 against r²SCAN+rVV10": {"on_each_member's_sign": {"agree": 20, "disagree": 0}, "on_each_pair's_order": {"agree": 166, "disagree": 2, "too_close_to_tell": 22}, "mean_difference": -0.018, "mean_absolute_difference_as_percent_of_the_mean_size": 3.1, "mean_absolute_difference_in_changes_between_members_as_percent_of_their_mean_size": 12.5}, "HSE06-D3(BJ) against r²SCAN+rVV10": {"on_each_member's_sign": {"agree": 20, "disagree": 0}, "on_each_pair's_order": {"agree": 161, "disagree": 0, "too_close_to_tell": 29}, "mean_difference": -0.117, "mean_absolute_difference_as_percent_of_the_mean_size": 13.0, "mean_absolute_difference_in_changes_between_members_as_percent_of_their_mean_size": 10.6}, "ωB97M-V against r²SCAN+rVV10": {"on_each_member's_sign": {"agree": 20, "disagree": 0}, "on_each_pair's_order": {"agree": 164, "disagree": 0, "too_close_to_tell": 26}, "mean_difference": -0.0765, "mean_absolute_difference_as_percent_of_the_mean_size": 8.5, "mean_absolute_difference_in_changes_between_members_as_percent_of_their_mean_size": 8.4}, "RPBE against r²SCAN+rVV10": {"on_each_member's_sign": {"agree": 20, "disagree": 0}, "on_each_pair's_order": {"agree": 166, "disagree": 0, "too_close_to_tell": 24}, "mean_difference": 0.178, "mean_absolute_difference_as_percent_of_the_mean_size": 19.8, "mean_absolute_difference_in_changes_between_members_as_percent_of_their_mean_size": 14.8}}}]}